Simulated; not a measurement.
{"formula": "SrCu3Ga2", "space_group": "P6/mmm", "property": "orbital make-up of the electronic states", "method": {"name": "r²SCAN, with Löwdin's projections of the states", "program": "our DFT code", "known_error": "In our tests on 61 crystals, our DFT code and VASP agreed within 0.05 eV on a centre and 1 point on a share nine times in ten, but another choice of orbitals often changes a share by 10 to 60% of itself, and typically moves a centre by 0.1 eV, or by 0.3 for an early metal's d and 0.7 for a metal's p."}, "notes": ["Our DFT code projects the states on free atoms' orbitals, made orthogonal by Löwdin's method, and our own script averages over energy, so counts and shares are approximate.", "A shell's centre is the mean energy of the middle 80% of its filled states, over all its element's atoms, and its marks are the means around their 10% and 90% points. Its count includes its share of the bonds, so a formally empty shell has one too.", "Energies are from the Fermi level, and states are counted down to −12 eV, or −17 for Ga 4s and Ga 4p. A shell may have gaps between its marks, so its centre is a mean and needn't be a level. Weight in a distant band can pull a mark far out, and the centre too.", "Densities of states are of both spins, and are converged to about 5%, except beside narrow peaks and in dips. Those at the Fermi level are averaged over about 0.1 eV, so beside a steep edge they take in its tail.", "The rest of the states lies in shells that aren't named, such as most elements' outer s, or in no orbital, as between the atoms. Most metals' empty p shells aren't projected on, so their neighbours' counts and shares take in part of that weight.", "The empty d shell of Sr is projected on for the shares, and not for the counts.", "The d shell of Sr is wide enough to take in part of the neighbours' states, so its weight at the Fermi level can be too high."], "values": {"filled_shells": {"Cu 3d": {"electrons_per_atom": 9.7, "centre_eV": -3.31, "lower_mark_eV": -4.2, "upper_mark_eV": -2.5}, "Ga 4s": {"electrons_per_atom": 1.4, "centre_eV": -6.63, "lower_mark_eV": -9.1, "upper_mark_eV": -1.5}, "Ga 4p": {"electrons_per_atom": 2.7, "centre_eV": -3.2, "lower_mark_eV": -6.7, "upper_mark_eV": -0.6}}, "states_at_the_fermi_level_per_eV_per_atom": 0.51, "mean_states_per_eV_per_atom_in_ranges_from_the_fermi_level": {"−1.5 to 0 eV": 0.37, "−0.3 to 0 eV": 0.51, "0 to 0.3 eV": 0.47, "0 to 1.5 eV": 0.35}, "shares_at_the_fermi_level_percent": {"Ga 4p": 32, "Sr 4d": 32, "Cu 3d": 10, "Ga 4s": 5, "the rest": 21}, "states_at_the_fermi_level_per_eV_per_atom_of_its_element": {"Sr 4d": 0.97, "Cu 3d": 0.1, "Ga 4s": 0.077, "Ga 4p": 0.49}}, "structure": {"cell": {"a": 5.446, "c": 3.972}, "sites": [["Sr", "1a", 0, 0, 0], ["Cu", "3g", 0.5, 0, 0.5], ["Ga", "2c", "1/3", "2/3", 0]], "relaxed_in": "r²SCAN", "starting_structure": "a calculated one from the Alexandria database"}, "ground_state": {"method": "r²SCAN", "program": "our DFT code", "energy_above_hull_meV_per_atom": 84, "magnetic_order": "none"}, "notes_on_the_results": {"notes": ["Within 1.5 eV of the Fermi level the density of states, per eV and atom and averaged over about 0.1 eV, is highest (0.54) at −0.15 eV. Within 1.5 eV of the Fermi level it is lowest (0.24) at +1.15 eV.", "The remaining notes are on the crystal's structure and ground state.", "Another structure of this formula, one from Alexandria in space group Cmcm, lies 42 meV per atom below the crystal."]}, "run_times": {"this_property": ["Our DFT code, r²SCAN single point with density of states, 2 runs (6 atoms, 576 k-points, 3,332-point k-mesh for the density of states): 31 to 33 s each on 4 vCPUs (Intel Xeon).", "Of these, the runs added for the analysis of the shells (methods run: r²SCAN) used 2.2 vCPU-minutes.", "Of these, the runs added for the analysis of the Fermi level (methods run: r²SCAN) used 2.1 vCPU-minutes.", "A calculation may also rest on runs that weren't added for it."]}}